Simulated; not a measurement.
{"formula": "NbRh3", "space_group": "Pm-3m", "property": "optical response and colour of a metal", "method": {"name": "r²SCAN", "program": "dft", "known_error": "In our tests on 21 metals, its reflectance near 633 nm missed the measured one by 4 percentage points in the median, but by 19 to 28 in copper, TiN and AuAl₂, and in an earlier test by 38 in VN."}, "notes": ["The spectrum is that of independent particles, without local fields or spin–orbit coupling. The free electrons' damping isn't calculated, but taken as 0.1 eV. The transitions between bands are smeared by 0.1 eV, and their lifetimes, which would smooth peaks and dips, are left out.", "A reflectance is a flat surface's at normal incidence, and the colour is that of its mirror reflection in daylight. They and ε are means over polarisations. The film is free-standing and has that mean ε, and the sunlight is AM1.5G. The sphere is far smaller than the wavelength, and a value for a range is a mean over photon energy. The dip is the lowest clear local minimum from 390 to 750 nm, and its place is only rough.", "The lowest plasmon is taken as the first energy at which ε₁ rises through zero with an ε₂ under 2, or under 5 if that zero is sharp. The strongest peak of energy loss can lie far higher. Over 8 eV ε₁ often grazes zero, so the plasmon can be many eV wide, and another zero could have counted. Its energy hasn't been tested against measurement.", "The remaining notes are on the crystal's structure and ground state.", "A real form can lie above another if it is made at high pressure or temperature. DFT can also misrank two forms, as r²SCAN puts rutile above anatase, and hcp Co above bcc."], "caution": "The crystal's structure or ground state is in some doubt; see the notes after the results.", "values": {"unscreened_plasma_energy_of_free_electrons_eV": 5.78, "lowest_plasmon_eV": 9.77, "interband_onset_eV": null, "reflectance_percent": {"450 nm": 68, "550 nm": 62, "633 nm": 65, "650 nm": 66}, "permittivity_at_633_nm": {"ε1": 2.2, "ε2": 43}, "dip_in_reflectance": {"wavelength_nm": 560, "reflectance_percent": 62}, "interband_ε2": {"0.5 eV": 11, "0.75 eV": 31, "1 eV": 51, "1.25 eV": 31, "1.5 eV": 40, "2 eV": 41, "3 eV": 41, "5 eV": 9.1}, "colour_CIELAB": {"L*": 83, "a*": 2, "b*": -4, "C*": 5}, "sunlight_absorbed_by_an_opaque_piece_percent": 35, "daylight_through_a_10_nm_film_percent": 9, "absorption_of_a_small_sphere_in_water_um2_per_um3": {"400 to 700 nm": 5.7, "700 to 1350 nm": 2.6}, "mean_interband_ε2_from_800_to_2500_nm": 35}, "structure": {"cell": {"a": 3.866}, "sites": [["Nb", "1a", 0, 0, 0], ["Rh", "3c", 0, 0.5, 0.5]], "relaxed_in": "r²SCAN", "starting_structure": "a measured one from the Crystallography Open Database"}, "ground_state": {"method": "r²SCAN", "program": "dft", "energy_above_hull_meV_per_atom": 7, "magnetic_order": "none"}, "notes_on_the_results": {"notes": ["The mean ε₁ first rises through zero at 0.68 eV, but with an ε₂ of 31 that is too damped to count as a plasmon. The lowest zero that is sharp, or has little loss, is the plasmon at 9.77 eV.", "Up to 8 eV, the mean ε₂ of the transitions between bands has local peaks of 52 at 1.0 eV, 59 at 1.8 eV and 47 at 2.6 eV. It is already over 1 at 0.3 eV, the lowest energy that is looked at, so no onset is given. A clear window, in which it stays under 1 just above the plasmon, is looked for only where the plasmon lies under 5 eV.", "Between 0.5 and 5 eV, a small sphere of it in water absorbs with its most prominent peak at 1.24 eV, where its cross-section for each volume is 3.4 μm² per μm³ and ε is 10 + 33i. By 5 eV that cross-section has risen further, to 34. The sphere's plasmon needs ε₁ near −3.5 and a small ε₂.", "The remaining notes are on the crystal's structure and ground state.", "The crystal lies 7 meV per atom above another structure of this formula, one from the Materials Project in space group P6_3/mmc."]}, "run_times": {"this_property": ["r²SCAN single point with independent-particle optics (4 atoms, 11×11×11 k-mesh, 39 empty bands): 50 s on 4 vCPUs (Intel Xeon 6975P-C)."]}}